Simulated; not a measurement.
{"material": "amorphous LaAlO₃", "nominal_atomic_percent": {"Al": 20.0, "La": 20.0, "O": 60.0}, "how_its_cells_were_made": "The learned potential PET-MAD-S 1.6 cooled 6 melts of about 100 atoms (starting temperature 3300 to 4000 K) at 72 to 88 K/ps, with its pressure corrected to DFT's, to 45% of their starting temperature, and then to 300 K in a few ps. VASP, in r²SCAN+rVV10 without spin, then relaxed each glass's atoms and volume at 0 K. Springs kept the hot anions from pairing. So fast a quench leaves more disorder than a real glass has, and the composition may really crystallise or unmix.", "cell": "Number 2 of 6. One cell's values scatter about the glass's.", "atoms_in_the_cell": {"Al": 20, "La": 20, "O": 60}, "structure": {"method": "A learned potential's quench, last relaxed in r²SCAN+rVV10 by our DFT code.", "cubic_cell_side_angstrom": 11.315, "positions_angstrom": {"Al": [[11.14, 0.77, 2.69], [7.41, 11.18, 7.07], [1.8, 10.95, 9.28], [4.03, 4.63, 1.54], [11.07, 0.29, 11.02], [8.96, 0.99, 9.23], [4.64, 10.86, 10.4], [0.52, 2.3, 8.5], [8.82, 6.87, 2.72], [9.77, 6.79, 10.82], [9.68, 11.22, 5.23], [7.26, 2.92, 7.95], [1.69, 3.82, 5.78], [1.3, 6.44, 6.47], [9.93, 2.81, 6.44], [4.9, 9.97, 6.11], [10.76, 5.04, 4.55], [3.46, 8.62, 8.25], [1.18, 3.03, 2.7], [6.0, 5.38, 3.7]], "La": [[10.22, 3.36, 11.17], [7.09, 5.3, 0.46], [2.53, 10.49, 1.94], [3.69, 7.92, 4.02], [11.13, 8.68, 4.34], [10.84, 9.12, 8.04], [4.06, 7.72, 0.15], [2.9, 2.28, 11.23], [7.07, 8.78, 9.41], [6.63, 10.0, 2.44], [7.47, 8.17, 5.63], [4.22, 2.1, 7.72], [5.04, 5.92, 7.31], [4.5, 1.93, 3.68], [8.28, 2.77, 3.43], [1.77, 0.39, 5.72], [1.05, 6.07, 1.76], [6.56, 1.68, 0.29], [1.8, 5.41, 9.46], [9.5, 5.83, 7.86]], "O": [[0.01, 3.97, 9.03], [2.99, 2.63, 5.56], [10.23, 10.92, 3.59], [2.11, 9.92, 4.16], [1.56, 7.29, 4.98], [10.6, 2.4, 2.48], [3.04, 3.48, 2.44], [4.58, 9.38, 9.43], [5.64, 6.44, 5.05], [8.43, 8.4, 3.44], [2.53, 5.17, 6.66], [3.56, 7.01, 8.94], [2.85, 10.92, 10.73], [2.92, 3.38, 9.24], [4.79, 1.2, 9.88], [5.97, 3.65, 3.93], [7.75, 2.25, 9.52], [5.18, 3.68, 0.61], [7.13, 6.99, 7.71], [4.05, 8.47, 6.59], [4.11, 0.9, 1.61], [6.24, 9.88, 7.25], [4.82, 5.91, 2.46], [0.22, 10.42, 9.85], [6.8, 0.97, 2.68], [10.19, 1.62, 8.13], [9.38, 7.89, 9.51], [4.58, 9.08, 2.0], [0.47, 2.76, 6.58], [0.93, 3.75, 1.06], [2.06, 9.65, 8.13], [4.09, 0.18, 6.05], [6.74, 1.47, 7.08], [8.41, 10.81, 8.51], [8.95, 5.3, 10.26], [9.75, 7.83, 6.21], [9.38, 1.56, 5.38], [8.15, 3.31, 1.09], [11.28, 5.36, 6.16], [2.13, 8.01, 1.93], [0.12, 6.34, 11.04], [0.64, 1.7, 10.37], [8.19, 10.48, 5.66], [6.17, 7.25, 10.92], [1.47, 1.32, 3.28], [0.32, 11.2, 1.27], [0.71, 7.07, 7.99], [5.81, 3.89, 7.95], [7.58, 5.66, 2.95], [5.55, 9.49, 4.53], [3.04, 5.57, 0.4], [9.43, 0.83, 10.92], [0.97, 4.21, 4.06], [1.84, 1.03, 8.17], [6.16, 10.54, 11.28], [8.68, 3.73, 7.35], [11.05, 10.44, 6.05], [8.97, 7.04, 1.01], [9.5, 4.0, 4.96], [10.4, 6.32, 3.37]]}}, "density": {"method": "The volume that VASP's r²SCAN+rVV10 gave after the learned potential's quench.", "known_error": "It was 4% from the measured density (root mean square) in 45 oxide glasses and dense films.", "g_per_cm3": 4.9}, "thermal_conductivity": {"method": "Calculated by the harmonic theory of Allen and Feldman, in r²SCAN+rVV10 without spin, by our plane-wave PAW DFT code. That relaxed the cell's atoms again at its volume, to 0.003 eV/Å, and found its force constants by perturbation theory, at 500 eV and Γ. They were interpolated to 4×4×4 wavevectors, with the long-ranged forces of the Born charges. A mode's diffusivity sums its couplings to the others by the heat flux, and we gave that sum's delta function a Gaussian's standard deviation of 1.1 meV, which is four spacings of the lower half of the modes. The modes have Bose–Einstein statistics, and the structure is frozen at every temperature. Anharmonicity, the long free paths of sound waves, any electrons' heat and a film's interfaces are left out.", "known_error": "It usually reads low, and it failed its check on films. For about 55 bulk oxide glasses at room temperature, it gave a median 0.8 of the measured value, and 0.65 to 1.1 for eight in ten. About a quarter of those were measured as diffusivities, which we multiplied by our own heat capacities. For 19 oxide and nitride films the median was 0.8 too, but that range was 0.5 to 1.6, and it predicted the changes between one laboratory's films no better than assuming none. In–Zn and In–Ga–Zn oxides read 0.45 to 0.75, and no oxide of Hf or Zr could be checked. Other temperatures are nearly unchecked, and the cold values can be much lower still, as Si₃N₄'s was at 100 K.", "at_300_k_w_per_m_k": 0.77, "along_x_y_and_z_at_300_k_w_per_m_k": [0.786, 0.763, 0.763], "by_temperature_w_per_m_k": {"100 K": 0.396, "150 K": 0.545, "200 K": 0.648, "250 K": 0.72, "300 K": 0.77, "400 K": 0.833, "500 K": 0.867, "600 K": 0.888}}, "dielectric_response": {"method": "Perturbation theory in r²SCAN+rVV10 by our DFT code, on a shifted 2×2×2 mesh, with the ions' part from the harmonic modes at Γ. One soft mode can dominate that part in a cell.", "known_error": "These weren't themselves checked against measurements. In 356 oxide cells both constants were a median 2% above those of a method in VASP, whose static constant erred by about 25% against measured oxides. That one was 1.6 to 1.8 times too high for five of nine films with much La or Zr, and only 0.4 to 0.6 of the four highest measured constants, those of Nb₂O₅, SrTa₂O₆, LaLuO₃ and a bismuth borate.", "electronic_dielectric_constant": 3.51, "static_dielectric_constant": 17.2, "mean_born_charges_e": {"Al": 2.65, "La": 3.97, "O": -2.21}}, "run_times": ["r²SCAN+rVV10 relaxation, perturbation theory with a field and Allen–Feldman sums in our DFT code (100 atoms): 422 s on 16 vCPUs (AMD EPYC)."]}